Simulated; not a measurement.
{"formula": "Fe2NiPt8", "space_group": "C2/m", "property": "Bader charges", "method": {"name": "r²SCAN, with Bader's analysis of the density", "program": "our DFT code", "known_error": "In our tests on over 100 crystals, our DFT code's and VASP's mean charges of an element differed by 0.01 e in the median, and by about 0.3 e at most, in perchlorates, where our DFT code's match a calculation with all the electrons."}, "notes": ["Sites are numbered by element in the order of the structure's list, and are given only where an element's atoms differ by 0.05 e or more.", "A Bader charge is not an oxidation state: in a salt it's usually smaller, and in an alloy it also counts how the atoms share the space.", "Our own script averages the atoms' charges, and gives any maximum of the density on a bond between two like atoms of a non-metal or metalloid to those atoms.", "Electrons between the atoms, as in an electride, count as an atom's unless the density has a maximum there.", "The values leave out spin–orbit coupling.", "The remaining notes are on the crystal's structure and ground state.", "r²SCAN puts the magnetic metals Cr, Fe and Co too low in energy beside many of their compounds, so one that has been made can seem unstable, most of all where that element is among its competing phases.", "r²SCAN can give a metal moments that are too large, or that the real one lacks, and can choose the wrong order."], "structure": {"cell": {"a": 13.829, "b": 3.907, "c": 6.147, "beta": 106.01}, "sites": [["Fe", "4i", 0.2747, 0, 0.3517], ["Ni", "2a", 0, 0, 0], ["Pt", "4i", 0.0976, 0, 0.4563], ["Pt", "4i", 0.1791, 0, 0.9166], ["Pt", "4i", 0.3568, 0, 0.7999], ["Pt", "4i", 0.4545, 0, 0.2677]], "relaxed_in": "r²SCAN", "starting_structure": "a calculated one from the Alexandria database"}, "values": {"mean_charges_e": {"Fe": 0.97, "Ni": 0.51, "Pt": -0.31}, "charges_of_unlike_sites_e": {"Pt1": -0.34, "Pt2": -0.31, "Pt3": -0.35, "Pt4": -0.23}, "mean_basin_volumes_Å3": {"Fe": 9.5, "Ni": 10.3, "Pt": 16.3}}, "ground_state": {"method": "r²SCAN", "program": "our DFT code", "energy_above_hull_meV_per_atom": 54, "magnetic_order": "ferromagnetic"}, "run_times": {"this_property": ["Our DFT code, r²SCAN single point with Bader charges (11 atoms, 600 k-points, spin-polarised): 1.8 min on 16 vCPUs (AMD EPYC)."]}}